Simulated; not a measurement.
{"material": "WIr₃ on BP(001)", "family": "metallic compounds on III–V and II–VI semiconductors", "design": {"semiconductor": "BP", "face": "(001)", "contact": "WIr3"}, "name": "WIr₃ on BP(001)", "semiconductor": "BP", "semiconductor_face": "(001)", "contact": "WIr3", "contact_structure": "relaxed from COD 1538094", "contact_space_group": "P6_3/mmc", "spin": "none, so any magnetic order is left out", "terminating_element": null, "segregated_element": null, "method": "Periodic cells of alternating semiconductor and contact, each with two interfaces and its own orientation of the contact, which takes the strain. The learned potential PET-MAD chose each cell's endings and arrangement. Our DFT code then relaxed all but the semiconductor's middle in r²SCAN (PAW, 480 eV). A barrier joins r²SCAN's Fermi level to the bulk's HSE06 band edges through the electrostatic potential in that middle, with spin–orbit coupling in the valence edge. It and the interface energy are means of the cell's two interfaces. The interface energy is against the bulk semiconductor and the strained contact, whose strain energy is the learned potential's, at the chemical potentials given, which are in the middle of any range that is left free, and against the pure element for any added atoms. That with no reservoir has each cell at the potentials that favour it least, of those that the two crystals allow. A relaxation has settled once its forces are under 0.12 eV/Å and the next step promises under 0.03 eV, or once they are under 0.35 eV/Å and two steps have gained under 0.03 eV.", "check_against_measurements": {"summary": "This method failed its comparison with measurements on such contacts. Against 47 published barriers of cleanly laid contacts on III–V crystals, nearly all pure metals and two on an antimony-covered face, it was 0.30 eV off (root mean square), and 0.19 eV too low on average. The difference between two contacts on one crystal was 0.22 eV off, which is worse than the 0.17 eV of predicting none, though the difference between two semiconductors under one metal did beat that. These compounds, the ordered alloys and interface energies are unchecked. So these values are this method's, and aren't known to be a real contact's.", "properties": {}}, "notes": ["with one cell, the barrier is that of the arrangement found, and another search could give a different one", "every interface is clean and at 0 K; the search lets the outer 3 to 4 Å of each crystal mix, which for a reactive metal can take up most or all of the contact, as that may be only 11 Å thick", "the search is short and can miss the lowest arrangement, and the barriers have no image lowering or band bending", "the k-mesh is shifted to leave out the zone's centre, so states at a band's very edge aren't sampled; a negative barrier means that the Fermi level lies in the band, and its size is rough", "VASP supplied the band edges' small steps from the k-mesh to the true extrema, and the spin–orbit shift"], "caution": "Some of these results are doubtful; see the notes after them.", "electron_barrier_eV": 1.18, "hole_barrier_eV": 0.77, "hse06_band_gap_eV": 1.95, "interface_energy_J_per_m2": 1.76, "interface_energy_with_no_reservoir_J_per_m2": 2.09, "values_are": "means over the cells", "cells_without_a_result": 0, "barrier_standard_error_eV": 0.14, "barrier_standard_error_is": "from the 0.14 eV by which such a contact's cells usually scatter", "chemical_potentials_against_the_elements_eV": {"B": -0.48, "P": -0.48, "W": -0.73, "Ir": -0.24}, "cells": [{"contact_face": "(10-10)", "contact_strains_percent": [1.9, -3.0], "area_angstrom2": 71.9, "formula": "B71Ir54P77W18", "electron_barrier_eV": 1.18, "hole_barrier_eV": 0.77, "interface_energy_J_per_m2": 1.76, "k_mesh": [4, 4, 1], "largest_force_eV_per_angstrom": 0.072, "relaxation_settled": true, "thickest_mixed_layer_angstrom": 0.0, "contact_atoms": 72, "contact_atoms_over_3.6_angstrom_from_the_semiconductors": 48, "structure_from_the_learned_potential": {"lattice_angstrom": [[3.205, 6.409, 0.0], [-9.614, 3.205, 0.0], [2.296, -2.681, 39.201]], "species": ["Ir", "Ir", "Ir", "Ir", "Ir", "Ir", "W", "W", "W", "Ir", "Ir", "Ir", "Ir", "Ir", "Ir", "W", "W", "W", "Ir", "Ir", "Ir", "Ir", "Ir", "Ir", "B", "P", "P", "P", "P", "P", "P", "P", "B", "B", "B", "B", "B", "B", "B", "P", "P", "P", "P", "P", "P", "P", "B", "B", "B", "B", "B", "B", "B", "P", "P", "P", "P", "P", "P", "P", "B", "B", "B", "B", "B", "B", "B", "P", "P", "P", "P", "P", "P", "P", "B", "B", "B", "B", "B", "B", "B", "P", "P", "P", "P", "P", "P", "P", "B", "B", "B", "B", "B", "B", "B", "P", "P", "P", "P", "P", "P", "P", "B", "B", "B", "B", "B", "B", "B", "P", "P", "P", "P", "P", "P", "P", "B", "B", "B", "B", "B", "B", "B", "P", "P", "P", "P", "P", "P", "P", "B", "B", "B", "B", "B", "B", "B", "P", "P", "P", "P", "P", "P", "P", "B", "B", "B", "B", "B", "B", "B", "P", "P", "P", "P", "P", "P", "P", "B", "B", "B", "B", "B", "B", "B", "P", "P", "P", "P", "P", "P", "P", "Ir", "Ir", "Ir", "Ir", "Ir", "Ir", "Ir", "W", "W", "Ir", "W", "Ir", "Ir", "Ir", "W", "Ir", "W", "W", "Ir", "Ir", "Ir", "Ir", "Ir", "Ir", "Ir", "Ir", "Ir", "Ir", "Ir", "Ir", "W", "W", "W", "Ir", "Ir", "Ir", "Ir", "Ir", "Ir", "W", "W", "W", "Ir", "Ir", "Ir", "Ir", "Ir", "Ir"], "cartesian_positions_angstrom": [[-6.927, 4.607, -17.795], [-2.654, 5.627, -17.772], [1.61, 6.71, -17.74], [-2.105, 3.011, -17.739], [-3.18, 8.339, -17.744], [-7.462, 7.277, -17.723], [0.296, 2.194, -16.922], [-0.786, 7.53, -16.922], [-5.059, 6.447, -16.879], [-5.573, 9.133, -16.992], [-4.526, 3.806, -16.947], [-0.259, 4.865, -16.897], [-1.878, 1.676, -15.435], [-2.9, 6.932, -15.429], [-7.192, 5.956, -15.366], [1.902, 5.427, -15.368], [-6.684, 3.338, -15.354], [-2.39, 4.336, -15.321], [-9.119, 4.039, -14.643], [-5.337, 7.854, -14.567], [-4.266, 2.454, -14.572], [-4.782, 5.119, -14.39], [-0.079, 3.504, -14.36], [-0.329, 6.225, -14.306], [-3.15, 8.27, -13.842], [0.012, 1.785, -12.634], [-3.344, 1.511, -12.624], [-0.019, 4.834, -12.513], [-6.296, 5.302, -12.47], [-6.289, 7.56, -12.448], [-3.299, 5.297, -12.437], [-3.203, 7.531, -12.154], [-1.637, 1.628, -11.534], [-8.008, 4.883, -11.459], [1.632, 4.784, -11.43], [-1.612, 4.848, -11.369], [-1.565, 7.927, -11.259], [-4.81, 4.906, -11.233], [-4.818, 7.913, -11.196], [1.631, 6.428, -10.327], [-1.646, 3.201, -10.303], [-8.0, 3.235, -10.3], [-4.812, 3.212, -10.248], [1.592, 3.216, -10.219], [-1.557, 6.374, -10.12], [-4.818, 6.395, -10.01], [0.007, 0.029, -9.142], [-0.03, 3.204, -9.12], [-6.416, 3.219, -9.107], [-3.208, 3.201, -9.104], [0.065, 6.389, -9.076], [-6.455, 6.412, -9.004], [-3.172, 6.399, -8.984], [-0.01, 1.606, -7.972], [-3.186, 1.6, -7.958], [0.016, 4.793, -7.952], [-6.422, 8.046, -7.947], [-3.195, 8.035, -7.929], [-6.43, 4.794, -7.923], [-3.19, 4.78, -7.915], [-1.596, 1.606, -6.813], [-4.811, 8.026, -6.809], [-4.792, 1.613, -6.808], [-8.03, 4.8, -6.806], [1.603, 4.811, -6.801], [-4.809, 4.796, -6.799], [-1.585, 4.798, -6.799], [-1.59, 3.201, -5.667], [-1.598, 6.411, -5.676], [-8.009, 6.408, -5.674], [1.598, 6.413, -5.672], [-4.801, 3.203, -5.662], [-4.809, 6.412, -5.679], [-8.022, 3.206, -5.665], [-0.006, -0.0, -4.532], [0.007, 3.204, -4.532], [-6.411, 3.204, -4.535], [-6.408, 6.408, -4.537], [-0.001, 6.412, -4.535], [-3.197, 3.205, -4.533], [-3.204, 6.411, -4.541], [0.0, 1.602, -3.399], [0.0, 4.807, -3.399], [-6.409, 4.807, -3.399], [-6.409, 8.012, -3.399], [-3.205, 1.602, -3.399], [-3.205, 4.807, -3.399], [-3.205, 8.012, -3.399], [-4.807, 8.012, -2.266], [-8.012, 4.807, -2.266], [-4.807, 1.602, -2.266], [-4.807, 4.807, -2.266], [1.602, 4.807, -2.266], [-1.602, 1.602, -2.266], [-1.602, 4.807, -2.266], [-8.012, 3.205, -1.133], [-8.012, 6.409, -1.133], [-4.807, 3.205, -1.133], [-4.807, 6.409, -1.133], [1.602, 6.409, -1.133], [-1.602, 3.205, -1.133], [-1.602, 6.409, -1.133], [-3.205, 6.409, 0.0], [-6.409, 3.205, 0.0], [0.0, 6.409, 0.0], [-3.205, 3.205, 0.0], [-6.409, 6.409, 0.0], [-9.614, 3.205, 0.0], [0.0, 3.205, 0.0], [-3.205, 8.012, 1.133], [-6.409, 4.807, 1.133], [-3.205, 1.602, 1.133], [-3.205, 4.807, 1.133], [-6.409, 8.012, 1.133], [0.0, 1.602, 1.133], [0.0, 4.807, 1.133], [-1.602, 4.807, 2.266], [-4.807, 1.602, 2.266], [1.602, 4.807, 2.266], [-1.602, 1.602, 2.266], [-4.807, 4.807, 2.266], [-4.807, 8.012, 2.266], [-8.012, 4.807, 2.266], [-1.602, 6.409, 3.399], [-4.807, 3.205, 3.399], [1.602, 6.409, 3.399], [-1.602, 3.205, 3.399], [-4.807, 6.409, 3.399], [-8.012, 3.205, 3.399], [1.602, 3.205, 3.399], [-0.001, 3.22, 4.524], [-0.007, 6.431, 4.536], [-6.408, 6.392, 4.528], [-9.615, 3.202, 4.517], [-3.21, 3.214, 4.545], [-3.2, 6.399, 4.55], [-6.402, 3.189, 4.539], [-0.018, 4.832, 5.661], [-3.217, 1.624, 5.689], [-6.402, 8.001, 5.64], [-0.008, 1.607, 5.631], [-3.206, 4.802, 5.708], [-3.191, 7.998, 5.689], [-6.394, 4.784, 5.674], [-8.029, 4.768, 6.744], [1.602, 4.842, 6.745], [-4.81, 7.96, 6.785], [-1.591, 1.657, 6.779], [-1.596, 4.828, 6.85], [-4.809, 4.779, 6.863], [-1.602, 8.018, 6.87], [1.589, 3.198, 7.791], [-8.028, 3.141, 7.882], [1.614, 6.478, 7.871], [-4.818, 6.389, 7.989], [-1.575, 3.225, 7.989], [-1.603, 6.418, 8.025], [-4.807, 3.193, 8.065], [-6.516, 6.378, 8.963], [-6.42, 9.607, 8.999], [0.086, 3.228, 9.027], [0.082, 6.461, 9.059], [-6.522, 3.162, 9.107], [-3.122, 3.216, 9.181], [-3.232, 6.405, 9.184], [-6.801, 7.983, 10.058], [0.519, 1.594, 10.088], [-6.751, 4.831, 10.136], [0.406, 4.837, 10.122], [-3.116, 1.586, 10.295], [-3.389, 8.0, 10.362], [-3.189, 4.81, 10.376], [-5.089, 4.606, 11.813], [-5.51, 7.408, 11.821], [-1.029, 5.509, 11.824], [-4.781, 1.863, 11.852], [-0.33, 2.94, 11.901], [0.155, 0.328, 11.989], [-2.313, 1.106, 12.523], [1.528, 4.853, 12.646], [-2.768, 3.738, 12.72], [-7.474, 5.426, 12.648], [-7.048, 2.769, 12.761], [-3.299, 6.429, 12.82], [-0.619, 4.312, 14.27], [-4.899, 3.234, 14.272], [-0.097, 1.649, 14.204], [-5.971, 8.56, 14.304], [-1.153, 6.984, 14.226], [-5.431, 5.912, 14.241], [1.237, 6.174, 15.015], [-2.48, 2.436, 15.057], [1.778, 3.514, 15.042], [-7.316, 4.043, 15.074], [-3.031, 5.082, 15.083], [-3.556, 7.798, 15.093], [-5.696, 7.245, 16.671], [-4.623, 1.911, 16.658], [-0.347, 2.986, 16.644], [-5.169, 4.581, 16.66], [-0.891, 5.65, 16.652], [-9.454, 3.503, 16.647], [-7.571, 5.388, 17.479], [-3.294, 6.446, 17.486], [-2.227, 1.106, 17.474], [1.511, 4.85, 17.462], [-7.036, 2.721, 17.466], [-2.757, 3.774, 17.457], [-5.434, 5.909, 19.069], [-1.156, 6.983, 19.061], [-0.087, 1.635, 19.041], [-5.968, 8.591, 19.051], [-4.896, 3.244, 19.052], [-0.625, 4.31, 19.052], [1.254, 6.189, 19.879], [-7.296, 4.057, 19.873], [-3.02, 5.103, 19.859], [-7.84, 6.709, 19.867], [-3.578, 7.779, 19.858], [-2.489, 2.439, 19.852]]}, "structure_relaxed_in_r2scan": {"lattice_angstrom": [[3.205, 6.409, 0.0], [-9.614, 3.205, 0.0], [2.299, -2.698, 39.191]], "species": ["Ir", "Ir", "Ir", "Ir", "Ir", "Ir", "W", "W", "W", "Ir", "Ir", "Ir", "Ir", "Ir", "Ir", "W", "W", "W", "Ir", "Ir", "Ir", "Ir", "Ir", "Ir", "B", "P", "P", "P", "P", "P", "P", "P", "B", "B", "B", "B", "B", "B", "B", "P", "P", "P", "P", "P", "P", "P", "B", "B", "B", "B", "B", "B", "B", "P", "P", "P", "P", "P", "P", "P", "B", "B", "B", "B", "B", "B", "B", "P", "P", "P", "P", "P", "P", "P", "B", "B", "B", "B", "B", "B", "B", "P", "P", "P", "P", "P", "P", "P", "B", "B", "B", "B", "B", "B", "B", "P", "P", "P", "P", "P", "P", "P", "B", "B", "B", "B", "B", "B", "B", "P", "P", "P", "P", "P", "P", "P", "B", "B", "B", "B", "B", "B", "B", "P", "P", "P", "P", "P", "P", "P", "B", "B", "B", "B", "B", "B", "B", "P", "P", "P", "P", "P", "P", "P", "B", "B", "B", "B", "B", "B", "B", "P", "P", "P", "P", "P", "P", "P", "B", "B", "B", "B", "B", "B", "B", "P", "P", "P", "P", "P", "P", "P", "Ir", "Ir", "Ir", "Ir", "Ir", "Ir", "Ir", "W", "W", "Ir", "W", "Ir", "Ir", "Ir", "W", "Ir", "W", "W", "Ir", "Ir", "Ir", "Ir", "Ir", "Ir", "Ir", "Ir", "Ir", "Ir", "Ir", "Ir", "W", "W", "W", "Ir", "Ir", "Ir", "Ir", "Ir", "Ir", "W", "W", "W", "Ir", "Ir", "Ir", "Ir", "Ir", "Ir"], "cartesian_positions_angstrom": [[-6.913, 4.611, -17.771], [-2.653, 5.637, -17.761], [1.609, 6.719, -17.726], [-2.109, 3.002, -17.736], [-3.182, 8.332, -17.74], [-7.466, 7.273, -17.714], [0.29, 2.196, -16.861], [-0.784, 7.514, -16.865], [-5.057, 6.446, -16.873], [-5.58, 9.145, -16.97], [-4.515, 3.789, -16.925], [-0.264, 4.856, -16.893], [-1.883, 1.682, -15.432], [-2.923, 6.927, -15.422], [-7.163, 5.941, -15.376], [1.905, 5.408, -15.35], [-6.703, 3.341, -15.365], [-2.402, 4.348, -15.322], [-9.127, 4.044, -14.628], [-5.317, 7.85, -14.56], [-4.308, 2.43, -14.559], [-4.776, 5.134, -14.368], [-0.071, 3.481, -14.367], [-0.325, 6.224, -14.317], [-3.163, 8.25, -13.835], [0.014, 1.801, -12.629], [-3.356, 1.491, -12.623], [-0.024, 4.824, -12.512], [-6.296, 5.308, -12.458], [-6.286, 7.556, -12.426], [-3.306, 5.303, -12.41], [-3.2, 7.55, -12.138], [-1.646, 1.626, -11.541], [-8.004, 4.881, -11.459], [1.624, 4.791, -11.434], [-1.611, 4.841, -11.372], [-1.564, 7.938, -11.247], [-4.812, 4.906, -11.22], [-4.815, 7.916, -11.181], [1.63, 6.428, -10.328], [-1.654, 3.198, -10.301], [-8.002, 3.237, -10.283], [-4.81, 3.214, -10.227], [1.595, 3.219, -10.222], [-1.559, 6.372, -10.12], [-4.819, 6.399, -9.997], [0.003, 0.028, -9.138], [-0.029, 3.205, -9.125], [-6.417, 3.219, -9.099], [-3.208, 3.204, -9.095], [0.062, 6.388, -9.08], [-6.456, 6.414, -8.999], [-3.173, 6.397, -8.978], [-0.01, 1.608, -7.974], [-3.19, 1.6, -7.956], [0.016, 4.794, -7.953], [-6.423, 8.044, -7.942], [-3.197, 8.033, -7.924], [-6.43, 4.796, -7.918], [-3.191, 4.782, -7.909], [-1.598, 1.606, -6.815], [-4.812, 8.025, -6.805], [-4.795, 1.612, -6.806], [-8.03, 4.799, -6.804], [1.601, 4.81, -6.801], [-4.81, 4.797, -6.795], [-1.586, 4.799, -6.798], [-1.59, 3.201, -5.668], [-1.6, 6.411, -5.674], [-8.009, 6.407, -5.672], [1.595, 6.414, -5.672], [-4.801, 3.203, -5.66], [-4.81, 6.412, -5.674], [-8.022, 3.206, -5.663], [-0.007, -0.001, -4.532], [0.006, 3.203, -4.532], [-6.411, 3.204, -4.533], [-6.409, 6.407, -4.535], [-0.002, 6.412, -4.534], [-3.198, 3.206, -4.532], [-3.205, 6.41, -4.538], [0.0, 1.602, -3.399], [0.0, 4.807, -3.399], [-6.409, 4.807, -3.399], [-6.409, 8.012, -3.399], [-3.205, 1.602, -3.399], [-3.205, 4.807, -3.399], [-3.205, 8.012, -3.399], [-4.807, 8.012, -2.266], [-8.012, 4.807, -2.266], [-4.807, 1.602, -2.266], [-4.807, 4.807, -2.266], [1.602, 4.807, -2.266], [-1.602, 1.602, -2.266], [-1.602, 4.807, -2.266], [-8.012, 3.205, -1.133], [-8.012, 6.409, -1.133], [-4.807, 3.205, -1.133], [-4.807, 6.409, -1.133], [1.602, 6.409, -1.133], [-1.602, 3.205, -1.133], [-1.602, 6.409, -1.133], [-3.205, 6.409, 0.0], [-6.409, 3.205, 0.0], [0.0, 6.409, 0.0], [-3.205, 3.205, 0.0], [-6.409, 6.409, 0.0], [-9.614, 3.205, 0.0], [0.0, 3.205, 0.0], [-3.205, 8.012, 1.133], [-6.409, 4.807, 1.133], [-3.205, 1.602, 1.133], [-3.205, 4.807, 1.133], [-6.409, 8.012, 1.133], [0.0, 1.602, 1.133], [0.0, 4.807, 1.133], [-1.602, 4.807, 2.266], [-4.807, 1.602, 2.266], [1.602, 4.807, 2.266], [-1.602, 1.602, 2.266], [-4.807, 4.807, 2.266], [-4.807, 8.012, 2.266], [-8.012, 4.807, 2.266], [-1.602, 6.409, 3.399], [-4.807, 3.205, 3.399], [1.602, 6.409, 3.399], [-1.602, 3.205, 3.399], [-4.807, 6.409, 3.399], [-8.012, 3.205, 3.399], [1.602, 3.205, 3.399], [0.0, 3.222, 4.52], [-0.007, 6.43, 4.534], [-6.406, 6.395, 4.529], [-9.615, 3.204, 4.513], [-3.211, 3.214, 4.544], [-3.201, 6.403, 4.55], [-6.403, 3.193, 4.538], [-0.014, 4.834, 5.657], [-3.214, 1.625, 5.686], [-6.401, 8.005, 5.637], [-0.006, 1.611, 5.622], [-3.209, 4.804, 5.706], [-3.191, 8.002, 5.688], [-6.398, 4.786, 5.674], [-8.034, 4.774, 6.741], [1.606, 4.847, 6.738], [-4.81, 7.968, 6.784], [-1.583, 1.661, 6.768], [-1.596, 4.828, 6.839], [-4.815, 4.783, 6.866], [-1.599, 8.02, 6.867], [1.59, 3.206, 7.784], [-8.032, 3.15, 7.881], [1.622, 6.485, 7.854], [-4.825, 6.398, 7.985], [-1.571, 3.229, 7.975], [-1.603, 6.418, 8.012], [-4.809, 3.192, 8.065], [-6.524, 6.398, 8.968], [-6.426, 9.62, 9.007], [0.092, 3.243, 9.021], [0.09, 6.466, 9.034], [-6.521, 3.166, 9.112], [-3.114, 3.22, 9.19], [-3.232, 6.409, 9.183], [-6.814, 7.998, 10.074], [0.507, 1.6, 10.077], [-6.763, 4.847, 10.123], [0.382, 4.857, 10.103], [-3.122, 1.571, 10.271], [-3.394, 7.996, 10.348], [-3.169, 4.83, 10.38], [-5.096, 4.603, 11.81], [-5.494, 7.383, 11.834], [-1.05, 5.464, 11.831], [-4.79, 1.842, 11.845], [-0.331, 2.891, 11.958], [0.177, 0.328, 12.008], [-2.355, 1.084, 12.468], [1.513, 4.835, 12.638], [-2.775, 3.718, 12.778], [-7.46, 5.388, 12.7], [-7.045, 2.72, 12.797], [-3.292, 6.404, 12.858], [-0.606, 4.295, 14.29], [-4.89, 3.221, 14.275], [-0.1, 1.618, 14.203], [-5.983, 8.55, 14.324], [-1.141, 6.976, 14.208], [-5.424, 5.891, 14.232], [1.24, 6.156, 15.043], [-2.472, 2.441, 15.092], [1.779, 3.493, 15.068], [-7.317, 4.028, 15.095], [-3.009, 5.083, 15.112], [-3.559, 7.767, 15.113], [-5.699, 7.224, 16.675], [-4.621, 1.891, 16.67], [-0.34, 2.964, 16.673], [-5.158, 4.569, 16.677], [-0.88, 5.641, 16.66], [-9.453, 3.489, 16.673], [-7.561, 5.364, 17.502], [-3.29, 6.433, 17.503], [-2.225, 1.088, 17.484], [1.517, 4.826, 17.48], [-7.034, 2.697, 17.488], [-2.752, 3.764, 17.484], [-5.423, 5.894, 19.071], [-1.154, 6.968, 19.061], [-0.088, 1.616, 19.044], [-5.963, 8.573, 19.055], [-4.895, 3.228, 19.056], [-0.616, 4.294, 19.055], [1.254, 6.165, 19.883], [-7.298, 4.037, 19.88], [-3.018, 5.087, 19.869], [-7.827, 6.696, 19.878], [-3.568, 7.767, 19.866], [-2.486, 2.426, 19.854]]}}], "notes_on_the_results": {"notes": ["in cell 1 the two interfaces together are rich in the semiconductor's anions, as the search could choose among a face's endings and add atoms; a real contact with fewer to draw on could have another barrier", "the search could add or remove atoms at the chemical potentials given, as if from a reservoir, and the interface energy includes what that gained; had the two crystals been their only source, with pure elements left over, the same cells would give 2.09 J/m², or less if those elements reacted in turn"]}, "run_times": ["structure search with the learned potential PET-MAD, 2 runs (151 to 220 atoms): 802 to 1,189 s each on 16 vCPUs (AMD EPYC).", "r²SCAN relaxation in our DFT code (220 atoms): 200 s on 16 vCPUs (Intel Xeon).", "r²SCAN single point in our DFT code (220 atoms): 2,370 s on 16 vCPUs (Intel Xeon)."]}